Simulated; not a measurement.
{"formula": "Ga7AlAs8", "space_group": "F-43m", "property": "a dopant's or impurity's charge states, levels and formation energy", "of": {"defect": "Mg on Ga's site", "site": ["Ga", "24g", 0.0002, 0.25, 0.25]}, "series": ["Guests on Ga's site in Ga7AlAs8 (F-43m)", "Mg on Ga's site in different crystals"], "results": {"r²SCAN": {"method": {"name": "r²SCAN supercell at one k-point, searched from several starting structures in PBEsol, corrected for its size, and set against HSE06's band edges, with the energies of the states that are stable or nearly so from a larger supercell of 128 atoms at four k-points", "program": "VASP 6.6.1 for the supercells and the alignment of the band edges, and our DFT code for the host's permittivities, gap in HSE06 and competing phases, with our own scripts for the search, the relaxations and the size correction", "known_error": "As it's run here, 23 levels of single acceptors were 0.20 eV from measured ones on average, or 48% of their mean depth, and mostly too deep. It gave no value for 1 more, which may be the harder ones. The tests of the method as it's run here weren't blind: the calculation, and our rules for which values count, were refined after results on those cases had been seen, though nothing was fitted to them. With earlier builds and no larger supercell, a blind test missed our pass mark on 15 acceptors, whose depths were 0.20 eV from measured ones on average (75% of the mean depth), and mostly too large. Formation energies were checked only for 8 interstitial 3d metals in Si, and were 0.43 eV (16%) from measured ones on average, and mostly too low.", "formation_energies": "They are VASP's, all raised by 0.01 eV, which is our DFT code's difference from it on single points at a charge of −1, each with its own elements. That is because VASP's PAW files here are lighter."}, "values": {"host_band_gap_in_HSE06_eV": 1.48, "stable_charges": [0, -1], "transition_levels": [{"charges": "0/-1", "rests_on": "a hydrogen-like model with r²SCAN's band mass", "above_valence_band_eV": 0.04, "below_conduction_band_eV": 1.45, "kind": "shallow acceptor"}], "formation_energy_with_fermi_level_at_valence_band_top_eV": {"0": 1.09, "-1": 1.13}, "formation_energy_with_fermi_level_in_mid_gap_eV": 0.39, "growth_for_these_energies": {"favours_the_defect": "most", "chemical_potentials_from_elements_at_0_K_eV": {"Mg": -1.28, "Ga": -0.85}, "in_equilibrium_with": ["solid MgAs₄ from the Materials Project", "solid GaAs from the Materials Project", "solid Mg₃As₂ from the Materials Project"]}}, "bader_charges": {"method": "Bader's partition of r²SCAN's density in our DFT code, on VASP's structures and spins, in units of e. They are usually much smaller than formal charges.", "by_the_cell's_charge": {"−1": {"guest": 1.59, "atom_that_it_replaces": 0.77, "nearest_neighbours": [{"element": "As", "count": 4, "mean_charge": -1.23, "in_the_perfect_crystal": -0.94}]}}}, "second_code": {"method": "Our DFT code repeated the stable states in r²SCAN as single points on VASP's structures and spins, with its own PAW files and its own energies of the elements. It then searched each for a lower electronic state, with the spin free and the atoms held. The structures, the band edges, any change in a larger supercell and any hydrogen-like estimate are taken from the first calculation, so those aren't checked.", "formation_energy_from_the_elements_in_mid_gap": {"VASP_eV": -0.06, "dft_eV": -0.05}, "search_by_charge": {"−1": "It found no state more than 0.05 eV lower."}}}, "HSE06": {"method": {"name": "HSE06 supercell at one k-point, with the atoms relaxed from where r²SCAN left them after a search in PBEsol, and corrected for its size, with r²SCAN's changes of energy in a larger supercell of 128 atoms at four k-points", "program": "Our DFT code, after the semilocal runs in VASP 6.6.1, with our own scripts for the search, the relaxations and the size correction", "known_error": "As it's run here, 22 levels of single acceptors were 0.12 eV from measured ones on average, or 29% of their mean depth. It gave no value for 2 more, which may be the harder ones. The tests of the method as it's run here weren't blind: the calculation, and our rules for which values count, were refined after results on those cases had been seen, though nothing was fitted to them."}, "values": {"host_band_gap_eV": 1.48, "stable_charges": [0, -1], "transition_levels": [{"charges": "0/-1", "rests_on": "a hydrogen-like model with r²SCAN's band mass", "above_valence_band_eV": 0.04, "below_conduction_band_eV": 1.45, "kind": "shallow acceptor"}]}}, "DD-RSH-CAM": {"method": {"name": "DD-RSH-CAM supercell at one k-point, with the atoms relaxed from where r²SCAN left them after a search in PBEsol, and corrected for its size, with r²SCAN's changes of energy in a larger supercell of 128 atoms at four k-points", "program": "Our DFT code, after the semilocal runs in VASP 6.6.1, with our own scripts for the search, the relaxations and the size correction", "known_error": "As it's run here, 20 levels of single acceptors were 0.53 eV from measured ones on average, or 122% of their mean depth, and mostly too deep. We count that as a miss. It gave no value for 4 more, which may be the harder ones. The tests of the method as it's run here weren't blind: the calculation, and our rules for which values count, were refined after results on those cases had been seen, though nothing was fitted to them."}, "values": {"host_band_gap_eV": 1.71, "stable_charges": [0, -1], "transition_levels": [{"charges": "0/-1", "rests_on": "a hydrogen-like model with r²SCAN's band mass", "above_valence_band_eV": 0.04, "below_conduction_band_eV": 1.67, "kind": "shallow acceptor"}]}}}, "agreement": "The functionals r²SCAN, HSE06 and DD-RSH-CAM agree that this defect can turn negative (an acceptor level), and that it is stable at a charge of 0 and −1. A level counts here however deep it is, and needn't dope the crystal. The one level that can be compared is (0/−1): r²SCAN, HSE06 and DD-RSH-CAM make it shallow by the same hydrogen-like model, and differ by 1% of the gap. These results aren't independent: the hybrids start from r²SCAN's structures and spins, or from each other's, and try no other charge, and r²SCAN takes HSE06's band edges.", "formation_energy_from_the_elements_in_mid_gap": {"about": "The guest comes from its element at 0 K, and any atom that it replaces returns to its own, so no compound limits their chemical potentials. The Fermi level is in the middle of HSE06's gap, and each method has its own lowest charge there. The elements have r²SCAN's structures and magnetic orders in each method, but for weak moments and moves worth under 0.05 eV, and any change that r²SCAN found in a larger supercell is added in each. Unless it's noted otherwise, the r²SCAN and rev-vdW-DF2 values are VASP's, shifted by our DFT code's difference from it on single points in r²SCAN. The HSE06 value comes from the same code and supercells as its levels, with no dispersion forces. The rev-vdW-DF2 value comes from single points in VASP on r²SCAN's structures and spins, at each charge within 0.5 eV of the lowest in r²SCAN. HSE06's and rev-vdW-DF2's formation energies haven't been checked against measurements.", "r²SCAN": {"program": "VASP, shifted towards our DFT code", "charge": -1, "energy_eV": -0.05}, "HSE06": {"program": "our DFT code", "charge": -1, "energy_eV": 0.13, "by_charge_with_fermi_level_at_valence_band_top_eV": {"−1": 0.88}}, "rev-vdW-DF2": {"program": "VASP, shifted towards our DFT code", "charge": -1, "energy_eV": -0.01}, "agreement": {"on_the_sign": "too near zero to tell", "spread_eV": 0.18}}, "explaining_quantities": {"about": "These are for the first supercell, and the charges that came out stable, except those whose energy is only an estimate. Each functional relaxes from the last one's structure, and stops once it's predicted to gain under 8 meV more (16 in r²SCAN, after its first step), so distances may be a few hundredths of an Å off its own minimum, or still the last one's. One k-point can split bonds that should be equal, by as much as 6% for a soft centre in a narrow gap, and so a splitting of that size doesn't show a real distortion. A guest's move off its site may be false too. Orbitals are Kohn–Sham ones at the supercell's one k-point, which misses the band edges, and count from that functional's own valence-band top with no correction for the cell's charge, so they aren't transition levels. The nearest atoms needn't all be bonded.", "host_band_edges_on_r²SCAN's_structure_with_the_mean_potentials_aligned": {"r²SCAN": {"valence_band_top_eV": 0.0, "conduction_band_bottom_eV": 1.06}, "HSE06": {"valence_band_top_eV": -0.17, "conduction_band_bottom_eV": 1.31}}, "host_static_permittivity_in_r²SCAN_principal_values": [13.1, 13.1, 13.1], "r²SCAN": {"moments_and_shares": "within VASP's atomic spheres", "nearest_atoms_of_the_replaced_atom_Å": {"As": [2.45, 2.46, 2.46, 2.46]}, "by_charge": {"-1": {"no_atom_moved_in_this_functional": true, "nearest_atoms_Å": {"As": [2.52, 2.53, 2.53, 2.53]}, "guest_off_its_site_Å": 0.02, "largest_move_of_a_host_atom_Å": 0.09, "the_cell's_moment_μB": 0, "highest_filled_orbital": {"eV": -0.11, "percent_on_the_guest": 1}, "lowest_empty_orbital": {"eV": 1.64, "percent_on_the_guest": 0}}}}, "HSE06": {"moments_and_shares": "Hirshfeld's and Voronoi's, in our DFT code", "nearest_atoms_of_the_replaced_atom_Å": {"As": [2.45, 2.46, 2.46, 2.46]}, "by_charge": {"-1": {"no_atom_moved_in_this_functional": true, "nearest_atoms_Å": {"As": [2.52, 2.53, 2.53, 2.53]}, "guest_off_its_site_Å": 0.02, "largest_move_of_a_host_atom_Å": 0.09, "the_cell's_moment_μB": 0, "highest_filled_orbital": {"eV": -0.14, "percent_on_the_guest": 2}, "lowest_empty_orbital": {"eV": 2.05, "percent_on_the_guest": 0}}}}, "DD-RSH-CAM": {"moments_and_shares": "Hirshfeld's and Voronoi's, in our DFT code", "nearest_atoms_of_the_replaced_atom_Å": {"As": [2.46, 2.46, 2.46, 2.46]}, "by_charge": {"-1": {"no_atom_moved_in_this_functional": true, "nearest_atoms_Å": {"As": [2.53, 2.53, 2.53, 2.53]}, "guest_off_its_site_Å": 0.02, "largest_move_of_a_host_atom_Å": 0.09, "the_cell's_moment_μB": 0, "highest_filled_orbital": {"eV": -0.14, "percent_on_the_guest": 2}, "lowest_empty_orbital": {"eV": 2.16, "percent_on_the_guest": 0}}}}}, "structure": {"host": {"relaxed_in": "r²SCAN", "relaxed_by": "our DFT code", "cell": {"a": 11.34}, "sites": [["Ga", "4a", 0, 0, 0], ["Ga", "24g", 0.0002, 0.25, 0.25], ["Al", "4b", 0.5, 0.5, 0.5], ["As", "16e", 0.3751, 0.3751, 0.3751], ["As", "16e", 0.875, 0.875, 0.875]], "starting_structure": "an ordered model of a disordered alloy, made by putting other elements into a structure from the Materials Project or the Crystallography Open Database and relaxing it with the learned potential PET-OMat"}, "defect_in_r²SCAN": {"supercell_vectors_Å": [[0.0, 11.34, 0.0], [-11.34, 0.0, 0.0], [0.0, 0.0, 11.34]], "the_16_nearest_atoms_from_the_guest_by_charge_Å": {"-1": [["As", 1.46, -1.46, 1.46], ["As", -1.46, 1.48, 1.44], ["As", -1.46, -1.44, -1.48], ["As", 1.45, 1.47, -1.47], ["Ga", 2.83, -0.01, 2.82], ["Ga", 2.83, -2.83, 0.01], ["Al", 0.02, -2.83, 2.83], ["Ga", -2.85, -2.82, -0.05], ["Ga", -2.85, 0.05, 2.82], ["Ga", 2.83, 0.04, -2.85], ["Ga", 2.83, 2.85, -0.04], ["Al", 0.01, 2.84, -2.84], ["Ga", -0.04, -2.83, -2.86], ["Ga", -0.04, 2.86, 2.83], ["Ga", -2.86, 2.86, 0.01], ["Ga", -2.86, -0.01, -2.86]]}}}, "notes": {"on all the methods": ["Charges from +1 to −1 were calculated, in a supercell of 64 atoms whose images lie 11.3 Å apart. There, at one mean-value k-point, away from Γ, VASP relaxed 23 defect structures with PBEsol, and then, with r²SCAN, the best at each charge that the defect held. A relaxation stops, often at its first step in the second functional, once it is predicted to gain under 4 meV more in the first or 8 meV in the second (16 after its first step), and that gain is counted. One that runs out of steps may have up to 50 meV left. The size correction (after Kumagai and Oba) uses a static permittivity of 13.1. Of the structures in PBEsol, 4 began from random distortions on the reported site, at a charge of −1. Where PBEsol left other forms near the best there, the lowest few were relaxed in r²SCAN too. That stage found no clearly lower state that is counted. Each of two sites of Ga had its own search through the charges. The numbers here are for the site Ga2, on which the defect costs least in r²SCAN, to within 0.05 eV, at a charge of −1.", "At a charge of −1, it has 4 As at 2.53 Å, where Ga had 4 As at 2.46 Å.", "The levels on the other site are only for information, and are from r²SCAN's energies in the first supercell, counted from HSE06's valence-band top. On Ga1 it costs 0.03 eV more in mid-gap, and has (0/−1) shallow, about 0.036 eV from the valence-band top by a hydrogen-like model.", "Only the nearest neighbours are listed, so longer bonds may be left out.", "An element's sites are numbered in the order in which the structure lists them.", "Every value leaves out spin–orbit coupling, which in r²SCAN narrows the host's gap by 0.10 eV (10%).", "The host was relaxed with its symmetry kept. On a coarser k-mesh that both codes took, VASP's gap with the supercell's PAW files differs from our DFT code's in HSE06 by −0.015 eV (−1.0%), and in DD-RSH-CAM by −0.066 eV (−3.8%). The conduction-band bottom is set by our DFT code's gap, so depths below it from VASP's cells would change by as much against VASP's own.", "DD-RSH-CAM's share of exact exchange comes from the electronic permittivity in r²SCAN, and wasn't made self-consistent. Fitted to the screening in the random-phase approximation on r²SCAN's bands, its inverse range is 1.20 Å⁻¹.", "The search can still miss a lower structure. In 91 settled defects of a random sample, twelve further random starting structures at each charge that they held lowered the least energy at some Fermi level by over 0.1 eV in 11, in r²SCAN's first supercell. The median of those falls was 0.4 eV (17% of the gap), and the largest 1.9 eV. Counting unstable charges too, 27 of 424 states fell by over 0.1 eV. This record's values include no such further random structures.", "To scale any error here, 0.1 eV is 6.7% of this crystal's gap in HSE06. The tests and other runs of ours that the methods' notes cite mostly used earlier builds of the programs."], "on r²SCAN": ["Aligned by the mean electrostatic potential, HSE06's valence-band top lies 0.17 eV below r²SCAN's, and its conduction-band bottom 0.25 eV above r²SCAN's, whose gap is 1.06 eV with the supercell's settings. Unless it is said below, a deep level stays put while those edges move, so its depth changes by that edge's shift.", "With r²SCAN, VASP also relaxed the states that are stable or nearly so in a larger supercell, of 128 atoms whose images lie 16.0 Å apart, and corrected them likewise. That changed their energies by +0.02 eV at −1. In that cell they and the perfect crystal were last relaxed with four k-points in place of one, which by itself changed their energies by up to 0.01 eV. The results include those changes, while the structures are the first cell's. Any other charge takes the change of the nearest one that was repeated. Counting from the valence-band top, the first cell alone gave (0/−1) shallow, about 0.036 eV from the valence-band top by a hydrogen-like model.", "The level (0/−1) is shallow: no deeper state of its hole was found by a search that began in PBEsol, and a hydrogen-like model with a calculated band mass of 0.45 free-electron masses binds it by roughly 0.036 eV.", "These energies put the crystal 2 meV per atom above its competing phases of other formulas, which is within the functional's error, so it is taken as level with them, which narrows the chemical potentials' range or fixes them.", "With the Fermi level less than 0.35 eV below the conduction-band bottom its energy is below zero, so it would form until it had pushed the Fermi level back.", "The chemical potentials rest on energies at 0 K in r²SCAN, by our DFT code, of the elements, the host and any competing phases, each relaxed within its symmetry and searched for lower magnetic states in small cells. Those phases were picked from lists of known and predicted crystals by earlier calculations and learned potentials' estimates, so one may have been missed. Unmeasured cells that seem to be only the host with a little of the guest weren't counted."], "on HSE06": ["Our DFT code then relaxed the perfect cell and two of the defect's structures in HSE06, on the same lattice. The perfect cell's atoms hardly moved. The valence-band top and the gap of 1.48 eV are HSE06's by our DFT code for the crystal's own cell, whose atoms were relaxed likewise, but on a k-mesh and with its symmetry kept. That hardly changed the gap.", "At each structure's end our DFT code searched for a lower electronic state, with the net spin free. The atoms were held in that search, so it can miss a state that is lower only once they have moved. For the states that count it found none more than 0.03 eV lower.", "With r²SCAN, VASP also relaxed the states that are stable or nearly so in a larger supercell, of 128 atoms whose images lie 16.0 Å apart, and corrected them likewise. That changed their energies by +0.02 eV at −1. In that cell they and the perfect crystal were last relaxed with four k-points in place of one, which by itself changed their energies by up to 0.01 eV. HSE06 wasn't run in that cell, and its energies at those charges are given the same changes. Any other charge takes the change of the nearest one that was repeated.", "As the Fermi level rises through the gap, the defect's charge goes from 0 to −1. (0/−1) is shallow: no deeper state of its hole was found, and a hydrogen-like model with a calculated band mass of 0.45 free-electron masses binds it by roughly 0.036 eV. No positive state was found to be stable in the gap.", "Counting from the valence-band top, the study from r²SCAN's energies, in the same gap, has (0/−1) shallow, about 0.036 eV from the valence-band top by a hydrogen-like model.", "In HSE06 some of the charge is in a band at a charge of 0, so that state is left out.", "The defect's own relaxation in HSE06 gained 0.00 eV at −1.", "These further numbers aren't settled. A state at a charge of 0 isn't counted, since some of the charge is in a band. If it is counted, then by HSE06's own states, at 0 and −1, (0/−1) lies 0.05 eV above the valence-band top. The energy of so spread a hole depends on the cell. At its one k-point, the perfect crystal's highest filled level lies 0.22 eV below the valence-band top, and the hole gains up to 0.09 eV by exchange with itself.", "A shallow level's depth isn't the hybrid's own, since the model takes the mass and permittivity that the study in r²SCAN used."], "on DD-RSH-CAM": ["Our DFT code then relaxed the perfect cell and two of the defect's structures in DD-RSH-CAM, on the same lattice. The perfect cell's atoms moved by up to 0.01 Å, which gained 0.00 eV, and the defect's structures were given the same moves beforehand. The valence-band top and the gap of 1.71 eV are DD-RSH-CAM's by our DFT code for the crystal's own cell, whose atoms were relaxed likewise, but on a k-mesh and with its symmetry kept. That hardly changed the gap. DD-RSH-CAM's share of exact exchange falls from 100% at short range to 9% at long range, which is the inverse of the crystal's electronic permittivity, and is half way between at 0.4 Å.", "At each structure's end our DFT code searched for a lower electronic state, with the net spin free. The atoms were held in that search, so it can miss a state that is lower only once they have moved. For the states that count it found none more than 0.03 eV lower.", "With r²SCAN, VASP also relaxed the states that are stable or nearly so in a larger supercell, of 128 atoms whose images lie 16.0 Å apart, and corrected them likewise. That changed their energies by +0.02 eV at −1. In that cell they and the perfect crystal were last relaxed with four k-points in place of one, which by itself changed their energies by up to 0.01 eV. DD-RSH-CAM wasn't run in that cell, and its energies at those charges are given the same changes. Any other charge takes the change of the nearest one that was repeated.", "As the Fermi level rises through the gap, the defect's charge goes from 0 to −1. (0/−1) is shallow: no deeper state of its hole was found, and a hydrogen-like model with a calculated band mass of 0.45 free-electron masses binds it by roughly 0.036 eV. No positive state was found to be stable in the gap.", "Counting from the valence-band top, the study from r²SCAN's energies, in HSE06's gap of 1.5 eV, has (0/−1) shallow, about 0.036 eV from the valence-band top by a hydrogen-like model.", "In DD-RSH-CAM some of the charge is in a band at a charge of 0, so that state is left out.", "The defect's own relaxation in DD-RSH-CAM gained 0.00 eV at −1.", "These further numbers aren't settled. A state at a charge of 0 isn't counted, since some of the charge is in a band. If it is counted, then by DD-RSH-CAM's own states, at 0 and −1, (0/−1) lies 0.12 eV above the valence-band top. The energy of so spread a hole depends on the cell. At its one k-point, the perfect crystal's highest filled level lies 0.22 eV below the valence-band top, and the hole gains up to 0.15 eV by exchange with itself.", "A shallow level's depth isn't the hybrid's own, since the model takes the mass and permittivity that the study in r²SCAN used."]}, "run_times": ["HSE06 single point, with a search for lower states, in our DFT code (64 atoms): 180 s on 8 vCPUs (AMD EPYC).", "HSE06 relaxation, with a search for lower states, in our DFT code, 3 runs (64 atoms): 117 to 646 s each on 8 vCPUs (AMD EPYC, Intel Xeon).", "HSE06 band edges of the host in our DFT code, 2 runs (16 atoms): 17 to 40 s each on 16 vCPUs (AMD EPYC, Intel Xeon).", "HSE06 relaxation of the host's own cell in our DFT code (16 atoms): 37 s on 16 vCPUs (Intel Xeon).", "DD-RSH-CAM single point, with a search for lower states, in our DFT code (64 atoms): 259 s on 8 vCPUs (AMD EPYC).", "DD-RSH-CAM relaxation, with a search for lower states, in our DFT code, 3 runs (64 atoms): 169 to 1,096 s each on 8 vCPUs (AMD EPYC, Intel Xeon).", "DD-RSH-CAM band edges of the host in our DFT code (16 atoms): 20 s on 16 vCPUs (AMD EPYC).", "DD-RSH-CAM relaxation of the host's own cell in our DFT code (16 atoms): 61 s on 8 vCPUs (AMD EPYC).", "DD-RSH-CAM band edges of the host in our DFT code (16 atoms): 48 s on 8 vCPUs (AMD EPYC).", "HSE06 single point of a reference in our DFT code, 2 runs (2 to 4 atoms): 17 to 23 s each on 8 vCPUs (AMD EPYC).", "r²SCAN single point, with a search for lower states, in our DFT code, 2 runs (64 atoms): 52 to 148 s each on 8 vCPUs (AMD EPYC, Intel Xeon).", "r²SCAN single point of a reference in our DFT code, 2 runs (2 to 4 atoms): 4 s each on 8 vCPUs (AMD EPYC)."]}